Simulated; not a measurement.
{"formula": "K5IO6", "space_group": "C2/m", "property": "effective masses", "method": {"name": "r²SCAN without spin–orbit coupling or phonons, as the bare bands' conductivity masses, averaged over each edge's carriers at 300 K", "program": "The DFT code and BoltzTraP2 26.3.1", "known_error": "We have no test on bands as narrow as its holes', whose masses depend strongly on the functional, and whose real carriers often hop as small polarons, while in our tests the electrons' masses of 12 semiconductors were 8% off HSE06's."}, "notes": ["A carrier's mass is the harmonic mean over directions.", "The distance to the next band is the least at one k-point, among the states within 0.1 eV of the edge.", "Coordinates of k are in the reciprocal axes of the conventional cell.", "The remaining notes are on the crystal's structure and ground state.", "The gap in r²SCAN is typically 20 to 30% too narrow, by our tests."], "values": {"electron_mass_mₑ": 0.54, "electron_masses_by_direction_mₑ": {"at 11° from the normal to the ab plane": 0.48, "at 11° from a": 0.57, "along b": 0.58}, "electron_density_of_states_mass_mₑ": 0.53, "effective_density_of_conduction_states_at_300_K_per_cm3": 9.7e+18, "conduction_bottom_at": "Γ", "distance_to_the_next_conduction_band_eV": 3.36, "hole_mass_mₑ": 12, "hole_masses_by_direction_mₑ": {"at 3° from [10−1]": 8.5, "along [101]": 11, "along b": 26}, "hole_density_of_states_mass_mₑ": 19, "effective_density_of_valence_states_at_300_K_per_cm3": 2.1e+21, "valence_top_at": "zone-boundary point k = (0.5, 0.5, −0.5)", "distance_to_the_next_valence_band_eV": 0.0}, "structure": {"cell": {"a": 6.462, "b": 10.973, "c": 6.244, "beta": 111.1}, "sites": [["K", "2a", 0, 0, 0], ["K", "4g", 0, 0.331, 0], ["K", "4h", 0, 0.1655, 0.5], ["I", "2d", 0, 0.5, 0.5], ["O", "4i", 0.3225, 0, 0.6862], ["O", "8j", 0.1857, 0.3766, 0.6921]], "relaxed_in": "r²SCAN", "starting_structure": "a calculated one, made by putting other elements into a structure from the Materials Project or the Crystallography Open Database and relaxing it with the learned potential PET-OMat"}, "ground_state": {"method": "r²SCAN", "program": "dft", "energy_above_hull_meV_per_atom": 0, "magnetic_order": "none"}, "run_times": {"this_property": ["r²SCAN single point with band energies, 5 runs (12 atoms, 60 k-points): from 8 s (bands at 88 k-points) to 14 s (bands at 320 k-points) on 16 vCPUs (AMD EPYC), summing to 58 s.", "BoltzTraP2, band interpolation and Boltzmann transport (12 atoms, 4 bands, 500 irreducible k-points): 6 s on 4 vCPUs (AMD EPYC).", "Together these used 16 vCPU-minutes."]}}